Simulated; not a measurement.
{"formula": "BaTiO3", "space_group": "Amm2", "property": "piezoelectric response", "method": {"name": "r²SCAN, from the Berry phases and stresses of strained cells, the Born charges and the vibrations at Γ, at 0 K", "program": "dft", "known_error": "In our tests of r²SCAN on three crystals like wurtzite, d₃₃ was 2 to 20% from the measured one, and a soft crystal's coefficients, or those whose electrons' and atoms' parts largely cancel, can be much further off."}, "notes": ["The remaining notes are on the crystal's structure and ground state.", "The gap in r²SCAN is typically 20 to 30% too narrow, by our tests."], "caution": "Some of these results are doubtful; see the notes after them.", "structure": {"cell": {"a": 3.963, "b": 5.716, "c": 5.749}, "sites": [["Ba", "2a", 0, 0, 0], ["Ti", "2b", 0.5, 0, 0.4844], ["O", "2a", 0, 0, 0.5181], ["O", "4e", 0.5, 0.243, 0.2713]], "relaxed_in": "r²SCAN", "starting_structure": "a measured one from the Crystallography Open Database"}, "values": {"largest_longitudinal_e_C_per_m2": null, "largest_longitudinal_d_pC_per_N": null, "largest_shear_d_pC_per_N": null, "size_of_hydrostatic_d_pC_per_N": null, "largest_longitudinal_g_mV_m_per_N": null, "largest_thickness_coupling_k2_percent": null, "largest_shear_thickness_coupling_k2_percent": null, "largest_clamped_film_e31f_C_per_m2": null, "largest_harvesting_figure_GPa": null, "e_C_per_m2": null, "d_pC_per_N": null}, "ground_state": {"method": "r²SCAN", "program": "dft", "energy_above_hull_meV_per_atom": 0, "magnetic_order": "none"}, "notes_on_the_results": {"notes": ["No reliable coefficients were found. A vibration at Γ is imaginary, at 74i cm⁻¹, so in r²SCAN the crystal would distort, unless zero-point motion or heat holds it. The response to a strain is given only at a minimum. That vibration's kinetic energy is 53% O and 47% Ti. Moving the atoms along the vibration at 74i cm⁻¹ would lower the space group to Cm."]}, "run_times": {"this_property": ["r²SCAN DFPT Γ-point phonons, permittivity and Born charges with their ground state (5 atoms, 128 k-points, 128-point k-mesh for the field's response in a reduced basis): 3.0 min on 4 vCPUs (AMD EPYC)."]}}